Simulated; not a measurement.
{"formula": "Ba2ScTaO6", "space_group": "Fm-3m", "property": "point defect", "of": {"defect": "Ba vacancy"}, "method": {"name": "HSE06 supercell at one k-point, with the atoms held where r²SCAN left them after a search in PBEsol, and corrected for its size", "program": "VASP 6.6.1, with our DFT code for the band gap and the permittivities, and pydefect 0.10.1 for the correction", "known_error": "This sort of defect wasn't checked systematically, but donors' levels deeper than 0.1 eV were 0.3 eV from measured ones on average, and anion vacancies' 0.5 eV; it binds localised holes less deeply than our study in r²SCAN, by up to 2 eV in the widest gaps."}, "notes": ["At a charge of 0 or above, the vacancy's holes can bond the anions around it in many ways. So further starting structures brought those anions together, or moved one towards the empty site. The most promising new structures, if any, were also relaxed in r²SCAN, and count where it finds them clearly lower. A still lower one isn't ruled out.", "Only the nearest neighbours are listed, so longer bonds may be left out.", "In such a compound of Ta, HSE06's gap may be too wide as well as too narrow, and the levels' depths err with it.", "The remaining notes are on the crystal's structure and ground state.", "In a wide-gap oxide of Ti, V, Nb, Ta, Mo or W, the gap in r²SCAN is typically 0 to 15% below the measured edge of absorption, by our tests."], "caution": "Some of these results are doubtful; see the notes after them.", "structure": {"cell": {"a": 8.237}, "sites": [["Ba", "8c", 0.25, 0.25, 0.25], ["Sc", "4a", 0, 0, 0], ["Ta", "4b", 0.5, 0.5, 0.5], ["O", "24e", 0.2574, 0, 0]], "relaxed_in": "r²SCAN", "starting_structure": "a calculated one from the Materials Project"}, "values": {"host_band_gap_eV": 4.66, "stable_charges": null, "transition_levels": [{"charges": "+2/0", "above_valence_band_eV": null, "below_conduction_band_eV": null}, {"charges": "0/-2", "above_valence_band_eV": 0.45, "below_conduction_band_eV": 4.21}]}, "ground_state": {"method": "r²SCAN", "program": "our DFT code", "energy_above_hull_meV_per_atom": 0, "magnetic_order": "none"}, "notes_on_the_results": {"notes": ["Charges from +2 to −2 were calculated, in a supercell of 60 atoms whose images lie 10.1 Å apart. There, at one mean-value k-point, away from Γ, VASP relaxed 22 defect structures with PBEsol, and then, with r²SCAN, the best at each charge that the defect held. A relaxation stops, often at its first step in the second functional, once it is predicted to gain under 4 meV more in the first or 8 meV in the second, and that gain is counted. One that runs out of steps may have up to 50 meV left. The size correction (after Kumagai and Oba) uses a static permittivity of 38.", "VASP then ran HSE06 on four of the defect's structures and on the perfect cell, with the atoms held. Those are the states that were stable in r²SCAN or might become so, and the hybrid hasn't tested any other charge. The valence-band top is the perfect cell's highest level, moved by r²SCAN's step from its k-point to the true top, and the gap of 4.7 eV is HSE06's by our DFT code. These values leave out spin–orbit coupling, which narrows the ground state's gap by 0.07 eV.", "A hybrid can put a charge's structures and spins in another order than r²SCAN does, and tends to favour bonds between anions. So any other one that r²SCAN had relaxed was to be repeated too, if by r²SCAN's differences of energy it would come within 0.2 eV of being stable in HSE06, or within 0.8 eV where it has more such bonds than r²SCAN's choice. That added one run, at a charge of 0. For the charge of 0, another structure lies 0.08 eV below the first one that HSE06 ran, and takes its place. r²SCAN had put it about as low as its own choice.", "As the Fermi level rises through the gap, the defect's charge seems to go from +2 to 0, then −2. (+2/0) isn't settled: at a charge of +1, its electron might trap itself in so polar a crystal, and no distortion that would trap it was calculated. Whatever that state's energy, the charges +2 and 0 cross 0.36 eV above the valence-band top and 4.30 eV below the conduction-band bottom. The charge of 0 may not be stable at all, since the state at a charge of +1 may lie lower. (0/−2) lies 0.45 eV above the valence-band top and 4.21 eV below the conduction-band bottom. It takes more than one electron at once, but there the charge −1 lies 0.07 eV higher, so near that a negative U isn't shown.", "Counting from the valence-band top, the study from r²SCAN's energies, in the same gap, has (+2/−1) unsettled at 0.20 eV; (−1/−2) at 0.57 eV. That study's energy at a charge of −1 isn't plain r²SCAN's, whose self-interaction tends to spread a carrier. The trapped hole's energy is taken from its orbital, as calculated in the same structure without that carrier.", "At a charge of −2, its 12 nearest O (at first 2.91 Å away) move about 0.1 Å outwards. At a charge of 0, one O atom nearby moves 1.4 Å, and then has 1 O at 1.51 Å. At a charge of +2, one O atom nearby moves 1.4 Å, and then has 1 O at 1.50 Å, while one other O atom moves 1.3 Å towards the site, and 4 atoms have between them formed 2 O–O bonds of 1.51 Å.", "At a charge of 0, HSE06 leaves a force of 0.7 eV/Å, net of any in the perfect cell, on an atom, so that state might gain up to some tenths of an eV by relaxing. With self-interaction taken out, the study in r²SCAN traps a hole 0.57 eV from the valence-band top, at a charge of −1. Methods can differ by half an eV or more on such a carrier, even on one structure."]}, "run_times": {"this_property": ["Our DFT code, HSE06 single point (10 atoms, 4×4×4 k-mesh): 11 s on 16 vCPUs (AMD EPYC).", "Our DFT code, r²SCAN single point with band energies (10 atoms, 5×5×5 k-mesh, bands at 4 k-points): 7 s on 4 vCPUs (AMD EPYC).", "Our DFT code, r²SCAN DFPT Γ-point phonons, permittivity and Born charges with their ground state (10 atoms, 4×4×4 k-mesh, further k-points of its own for the field's response): 33 s on 4 vCPUs (AMD EPYC).", "pydefect, finite-size charge corrections, 26 runs: 2 to 5 s each on 4 vCPUs, summing to 74 s.", "Its runs, timed or not, include those on the perfect crystal, and the semilocal search for the defect's structures."]}}